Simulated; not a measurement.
{"formula": "BaCaAg3", "space_group": "Cmcm", "property": "Bader charges", "method": {"name": "r²SCAN, with Bader's analysis of the density", "program": "our DFT code", "known_error": "In our tests on over 100 crystals, our DFT code's and VASP's mean charges of an element differed by 0.01 e in the median, and by about 0.3 e at most, in perchlorates, where our DFT code's match a calculation with all the electrons."}, "notes": ["Sites are numbered by element in the order of the structure's list, and are given only where an element's atoms differ by 0.05 e or more.", "A Bader charge is not an oxidation state: in a salt it's usually smaller, and in an alloy it also counts how the atoms share the space.", "Our own script averages the atoms' charges, and gives any maximum of the density on a bond between two like atoms of a non-metal or metalloid to those atoms.", "Electrons between the atoms, as in an electride, count as an atom's unless the density has a maximum there."], "values": {"mean_charges_e": {"Ba": 1.26, "Ca": 1.36, "Ag": -0.87}, "charges_of_unlike_sites_e": {"Ag1": -0.77, "Ag2": -0.63, "Ag3": -1.22}, "mean_basin_volumes_Å3": {"Ba": 28.2, "Ca": 16.9, "Ag": 32.6}}, "structure": {"cell": {"a": 4.25, "b": 28.364, "c": 4.737}, "sites": [["Ba", "4c", 0, 0.0758, 0.25], ["Ca", "4c", 0, 0.7926, 0.25], ["Ag", "4c", 0, 0.3738, 0.25], ["Ag", "4c", 0, 0.4737, 0.25], ["Ag", "4c", 0, 0.6805, 0.25]], "relaxed_in": "r²SCAN", "starting_structure": "a calculated one from the Alexandria database"}, "ground_state": {"method": "r²SCAN", "program": "our DFT code", "energy_above_hull_meV_per_atom": 17, "magnetic_order": "none"}, "run_times": {"this_property": ["Our DFT code, r²SCAN single point with Bader charges (10 atoms, 432 k-points): 14 s on 16 vCPUs (AMD EPYC)."]}}